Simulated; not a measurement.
{"formula": "TiV5Fe6", "space_group": "Cmmm", "property": "magnetocrystalline anisotropy and orbital moments", "method": {"name": "r²SCAN with spin–orbit coupling, in the projected form, by second variation, summed by tetrahedra, without the spins' canting", "program": "dft", "known_error": "On 20 ferromagnetic metals in our tests, given their measured structures and orders, it had the measured easy direction for 16 and the anisotropy constant within a factor of two for 10, but another order can reverse its sign. r²SCAN has no unique form for spins that can tilt. On 60 random magnets with small cells, in the DFT code but with smearing, older PAW data and coarser k-meshes, the spin–orbit part in its multicollinear form, which we trust less, differed from the projected form's by a median of 21%, and had the other sign for 6."}, "notes": ["The anisotropy field is 2K/M, the magnetic hardness is √(K/μ₀M²), and the bound on the energy product is for a coercivity as large as that field.", "The anisotropy is for 0 K, and includes the dipolar energy. We haven't tested the orbital moments against measurements.", "The remaining notes are on the crystal's structure and ground state.", "r²SCAN puts the magnetic metals Cr, Fe and Co too low in energy beside many of their compounds, so one that has been made can seem unstable, most of all where that element is among its competing phases.", "r²SCAN can give a metal moments that are too large, or that the real one lacks, and can choose the wrong order."], "structure": {"cell": {"a": 4.169, "b": 12.517, "c": 5.899}, "sites": [["Ti", "2a", 0, 0, 0], ["V", "2d", 0, 0, 0.5], ["V", "4i", 0, 0.3329, 0], ["V", "4j", 0, 0.3333, 0.5], ["Fe", "4l", 0, 0.5, 0.2556], ["Fe", "8n", 0, 0.1689, 0.2528]], "relaxed_in": "r²SCAN", "starting_structure": "a calculated one from the Alexandria database"}, "values": {"anisotropy_constant_MJ_per_m3": 0.051, "anisotropy_energy_meV_per_magnetic_atom": 0.0044, "easy_axis": "a", "hard_axis": "b", "direction_is_clear_of_the_k_point_error": true, "anisotropy_field_T": 0.39, "magnetic_hardness_parameter": 0.77, "bound_on_the_energy_product_kJ_per_m3": 22, "spin_magnetisation_T": 0.33, "orbital_moments_μB": {"spins along a": {"Ti": -0.023, "V1": -0.026, "V2": -0.027, "V3": -0.026, "Fe1": 0.043, "Fe2": 0.044}, "spins along c": {"Ti": -0.023, "V1": -0.026, "V2": -0.027, "V3": -0.025, "Fe1": 0.043, "Fe2": 0.044}}}, "ground_state": {"method": "r²SCAN", "program": "dft", "energy_above_hull_meV_per_atom": 48, "magnetic_order": "ferrimagnetic"}, "notes_on_the_results": {"notes": ["In the calculated order, spins are opposed in all of the Fe2–V3 pairs at 2.52 Å and in all of the Fe1–V1 pairs at 2.53 Å. An element's sites are numbered as they come in the structure. The real crystal's pattern can be another.", "Spin–orbit coupling is added to the collinear state by second variation. In r²SCAN the spin moments within atomic spheres are Ti −0.76, V1 −1.36, V2 −1.40, V3 −1.36, Fe1 2.33, Fe2 2.41 μB. The magnetic atoms are taken to be those of V1, V2, V3, Fe1 and Fe2.", "The easiest direction is a. Spins along c cost 0.0044 meV per magnetic atom more, and along b, the hardest, 0.0062. The barrier between the first two is K = 0.051 MJ/m³, to within about 0.016 from the k-points and how they are summed.", "In meV per magnetic atom, the energy along c less that along a is made of +0.0034 from spin–orbit coupling in second variation with smearing, +0.0011 from removing the smearing and −0.0001 from the dipolar fields between the atoms (without a sample's shape). Half the change in each element's spin–orbit energy is Ti +0.0003, V +0.0001, Fe +0.0029. That splits what two elements cause together equally between them, and would add up to the first part if second order were exact.", "Orbital moments are means over a site's atoms, projected on orthogonalised (Löwdin) atomic orbitals, in second variation, and positive where parallel to the atom's spin.", "The dipolar part is summed over the spin density of the run without spin–orbit coupling. It leaves out each atom's field on itself, taking an atom to be all the points that lie nearest to it.", "In its projected form, r²SCAN sees the spin density only along the direction that is being tested, so a tilt of the spins away from that direction has no exchange field. Symmetry lets the spins cant when they lie along some of these directions. The projected form leaves out the energy of that canting, which can exceed the whole anisotropy, and reverse its sign.", "The finest k-mesh has 2,400 points. The directions' energies are summed on it by tetrahedra, which have no smearing but converge more slowly with the k-mesh. The density, the spin and orbital moments and the elements' shares have a Gaussian smearing of 0.1 eV. The PAW data and the cutoff, of 561 eV, are the defaults of the DFT code."]}, "run_times": {"this_property": ["r²SCAN single point (12 atoms, 300 k-points, spin-polarised): 45 s on 4 vCPUs (Intel Xeon).", "NumPy and SciPy, dipolar sum over the spin density: 6 s on 4 vCPUs (Intel Xeon).", "r²SCAN single point with force-theorem magnetic anisotropy, continued from the converged state (12 atoms, 300 k-points, 2,400-point k-mesh for the non-self-consistent bands, spin-polarised): 7.8 min on 4 vCPUs (Intel Xeon).", "Together these used 35 vCPU-minutes."]}}